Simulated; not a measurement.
{"formula": "Y2MgTe3", "space_group": "R-3c", "property": "electric field gradients and quadrupole couplings", "method": {"name": "r²SCAN+rVV10", "program": "dft", "known_error": "In our tests on 74 crystals, 83 quadrupole couplings of various elements lay typically 10% from the measured ones, and within 25% four times in five, though small ones can be far off."}, "notes": ["The gradients are for atoms at rest. Vzz is the tensor's principal value of largest size. A coupling is the size of eQVzz/h, for the isotope's tabulated quadrupole moment Q (Stone, IAEA, INDC(NDS)-0833, 2021).", "Spin–orbit coupling is left out, which can move the gradients at and beside Te. In our tests it moved some heavy elements' by next to nothing, and Bi's in Bi₂Se₃ by over half."], "caution": "Some of these results are doubtful; see the notes after them.", "values": {"sites": {"Y": {"Vzz_1e21_V_per_m2": -3.75, "asymmetry": 0.0}, "Mg": {"Vzz_1e21_V_per_m2": -1.03, "asymmetry": 0.0, "Vzz_axis": "along c (towards a neighbouring Y)", "isotope": "25Mg", "quadrupole_coupling_size_MHz": 4.95, "highest_NQR_line_MHz": 1.48}, "Te": {"Vzz_1e21_V_per_m2": 7.87, "asymmetry": 0.83}}}, "structure": {"cell": {"a": 7.673, "c": 20.637}, "sites": [["Y", "12c", 0, 0, 0.1656], ["Mg", "6b", 0, 0, 0], ["Te", "18e", 0.3351, 0, 0.25]], "relaxed_in": "r²SCAN+rVV10", "starting_structure": "a calculated one from the Alexandria database"}, "ground_state": {"method": "r²SCAN+rVV10", "program": "dft", "energy_above_hull_meV_per_atom": 111, "magnetic_order": "none"}, "notes_on_the_results": {"notes": ["At Y and Te, a coarser mesh of k-points may change the gradient by up to a quarter, or by 0.04 × 10²¹ V/m² where it is small.", "Where the asymmetry is near 1, Vzz's sign and axis say little."]}, "run_times": {"this_property": ["r²SCAN+rVV10 single point with electric field gradients, 2 runs (12 atoms): 9 s (700 k-points) and 18 s (320 k-points) on 16 vCPUs."]}}